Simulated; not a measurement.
{"formula": "CaMgGe2O6", "space_group": "C2/c", "property": "point defect", "of": {"defect": "Mg vacancy"}, "method": {"name": "HSE06 supercell at one k-point, with the atoms held where r²SCAN left them after a search in PBEsol, and corrected for its size", "program": "VASP 6.6.1, with our DFT code for the band gap and the permittivities, and pydefect 0.10.1 for the correction", "known_error": "This sort of defect wasn't checked systematically, but donors' levels deeper than 0.1 eV were 0.3 eV from measured ones on average, and anion vacancies' 0.5 eV; it binds localised holes less deeply than our study in r²SCAN, by up to 2 eV in the widest gaps."}, "notes": ["Charges from +4 to −2 were calculated, in a supercell of 80 atoms whose images lie 10.1 Å apart. There, at one mean-value k-point, away from Γ, VASP relaxed 40 defect structures with PBEsol, and then, with r²SCAN, the best at each charge that the defect held. A relaxation stops, often at its first step in the second functional, once it is predicted to gain under 4 meV more in the first or 8 meV in the second, and that gain is counted. One that runs out of steps may have up to 50 meV left. The size correction (after Kumagai and Oba) uses a static permittivity of 8.4 to 9.5 by axis.", "The remaining notes are on the crystal's structure and ground state.", "The gap in r²SCAN is typically 20 to 30% too narrow, by our tests."], "caution": "Some of these results are doubtful; see the notes after them.", "structure": {"cell": {"a": 10.124, "b": 8.95, "c": 5.432, "beta": 105.28}, "sites": [["Ca", "4e", 0, 0.1949, 0.25], ["Mg", "4e", 0, 0.5886, 0.25], ["Ge", "8f", 0.2156, 0.0991, 0.7727], ["O", "8f", 0.1081, 0.4089, 0.1333], ["O", "8f", 0.1355, 0.2633, 0.6591], ["O", "8f", 0.1411, 0.0286, 0.0144]], "relaxed_in": "r²SCAN", "starting_structure": "a calculated one from the Materials Cloud three-dimensional crystals database, as copied in the data set Massive Atomic Diversity"}, "values": {"stable_charges": null, "transition_levels": null}, "ground_state": {"method": "r²SCAN", "program": "our DFT code", "energy_above_hull_meV_per_atom": 0, "magnetic_order": "none"}, "notes_on_the_results": {"notes": ["VASP then ran HSE06 on eight of the defect's structures and on the perfect cell, with the atoms held. Those are the states that were stable in r²SCAN or might become so, and the hybrid hasn't tested any other charge. The valence-band top is the perfect cell's highest level, moved by r²SCAN's step from its k-point to the true top, and the gap of 5.2 eV is HSE06's by our DFT code.", "Its levels in HSE06 aren't settled, since not every run finished soundly.", "Counting from the valence-band top, the study from r²SCAN's energies, in the same gap, has (+3/+2) at 0.18 eV; (+2/−1) unsettled at 1.42 eV; (−1/−2) at 2.18 eV. That study's energy at a charge of −1 isn't plain r²SCAN's, whose self-interaction tends to spread a carrier. The trapped hole's energy is taken from its orbital, as calculated in the same structure without that carrier.", "These further numbers aren't settled. By HSE06's own states, at +4, +3, +2, +1, 0, −1 and −2, (+3/+2) lies 0.17 eV above the valence-band top, the metastable (−1/−2) lies 1.58 eV above the valence-band top and (+2/−2) lies 1.70 eV above the valence-band top."]}, "run_times": {"this_property": ["Our DFT code, r²SCAN single point (20 atoms, 48 k-points): 13 s on 4 vCPUs (AMD EPYC).", "Our DFT code, HSE06 single point with band energies (20 atoms, 30 k-points, bands at 1 k-point): 58 s on 16 vCPUs (AMD EPYC).", "Our DFT code, r²SCAN single point with band energies (20 atoms, 90 k-points, bands at 4 k-points): 18 s on 4 vCPUs (AMD EPYC).", "Our DFT code, r²SCAN DFPT Γ-point phonons, permittivity and Born charges with their ground state (20 atoms, 48 k-points, further k-points of its own for the field's response): 53 s on 16 vCPUs (Intel Xeon).", "pydefect, finite-size charge corrections, 52 runs: 2 to 3 s each on 4 vCPUs, summing to 1.9 min.", "Its runs, timed or not, include those on the perfect crystal, and the semilocal search for the defect's structures."]}}